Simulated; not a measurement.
{"formula": "Tm", "space_group": "P6_3/mmc", "property": "sound speeds, the Debye temperature, and rough estimates of the thermal conductivity", "method": {"name": "Christoffel's equation for sound, starting from the crystal as relaxed in revTPSS", "program": "VASP 6.6.1", "run_in": "revTPSS", "by_quantity": ["Debye temperature, longitudinal speed of sound, transverse speed of sound: revTPSS, from the elastic constants"], "in_general": "The elastic constants, from strained cells in the ground state's own method, give the speeds and the Debye temperature. Cahill's model gives the conductivity of a glass, and Slack's formula a rough one for the crystal, with no scattering calculated and the anharmonicity guessed from Poisson's ratio. In our test on 51 measured crystals, with r²SCAN's elastic constants, Slack's was typically off by a factor of 2.6, either way. The ground state's own program gives the stresses. Our own scripts fit the elastic constants to them, and apply the published formulas.", "caveats": ["Our PAW files hold the 4f electrons of Tm in the core, as those of a trivalent ion, so its 4f moments and levels are left out unless a method treats that shell by name."]}, "values": {"longitudinal_sound_speed_of_a_polycrystal_in_km/s": 3.1, "shear_sound_speed_of_a_polycrystal_in_km/s": 1.86, "Debye_mean_of_the_sound_speeds_in_km/s": 2.06, "highest_sound_speed_in_any_direction_in_km/s": 3.18, "lowest_sound_speed_in_any_direction_in_km/s": 1.83, "acoustic_impedance_of_a_polycrystal_in_MRayl": 29.8, "Debye_temperature_from_the_elastic_constants_in_K": 199, "least_lattice_thermal_conductivity_at_300_K_by_Cahill's_model_in_W/(m_K)": 0.39, "lattice_thermal_conductivity_at_300_K_by_Slack's_formula_in_W/(m_K)": null}, "structure": {"cell": {"a": 3.513, "c": 5.457}, "sites": [["Tm", "2c", "1/3", "2/3", 0.25]], "relaxed_in": "revTPSS", "starting_structure": "a measured one from the Crystallography Open Database"}, "notes_on_the_results": {"notes": ["Sound, from the elastic constants by VASP's revTPSS: in a polycrystal 3.10 km/s lengthwise and 1.86 in shear, from a bulk modulus of 48.1 GPa, a shear modulus of 33.3 GPa and a density of 9.62 g/cm³. Its acoustic impedance is 29.8 MRayl.", "The three waves' speeds in km/s are 3.11, 1.84 and 1.83 along a; 3.18, 1.83 and 1.83 along c. Over all directions they range from 1.83 to 3.18.", "Debye temperature: 199 K, from a mean speed of 2.06 km/s, which is over the single crystal's directions and weights the slowest waves most.", "Cahill's model gives 0.39 W/(m K) at 300 K for the conductivity that its lattice would have as a glass, which is roughly the least that it could have.", "In revTPSS it is a metal, whose electrons carry and scatter heat, so Slack's estimate is left out."]}, "run_times": {"this_calculation": ["The learned potential PET-OMat, finite-difference Hessian to precondition DFT's relaxation, 4 runs (2 atoms): 1 to 9 s each on 4 vCPUs (AMD EPYC), summing to 20 s.", "VASP, revTPSS relaxation in a fixed cell for the elastic constants, 2 runs (2 atoms, 7,935 k-points, 1 step): 51 to 57 s each on 16 vCPUs (AMD EPYC).", "VASP, revTPSS relaxation in a fixed cell for the elastic constants, 2 runs (2 atoms, 7,935 k-points, 3 steps): 5.8 to 6.6 min each on 32 vCPUs.", "Together these used 7.1 vCPU-hours."]}}